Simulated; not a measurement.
{"formula": "LiYNiGe", "space_group": "F-43m", "property": "spin–orbit splittings at the band edges", "method": {"name": "r²SCAN with spin–orbit coupling", "program": "dft", "known_error": "In our tests on 11 semiconductors with no atom heavier than tellurium, r²SCAN's split-off energies were typically 5% under the measured ones (in Carrier and Wei, arXiv:cond-mat/0403409), while its gaps are usually too narrow, and its spin splittings have had only one test against measurement (Sakano et al., arXiv:1205.3005)."}, "notes": ["The bands, and so the gap, were made self-consistent with spin–orbit coupling, with no atom moved.", "Coordinates of k are in the reciprocal axes of the conventional cell.", "The remaining notes are on the crystal's structure and ground state.", "In an intermetallic compound, boride, carbide or silicide of a transition metal, the gap in r²SCAN can be too wide as well as too narrow."], "structure": {"cell": {"a": 6.271}, "sites": [["Li", "4a", 0, 0, 0], ["Y", "4c", 0.25, 0.25, 0.25], ["Ni", "4b", 0.5, 0.5, 0.5], ["Ge", "4d", 0.75, 0.75, 0.75]], "relaxed_in": "r²SCAN", "starting_structure": "a calculated one from the Open Quantum Materials Database"}, "values": {"r²SCAN_gap_without_the_coupling_eV": 0.7, "r²SCAN_gap_with_the_coupling_eV": 0.69, "valence_top_at": "near k = (0.24, 0.24, 0)", "conduction_bottom_at": "near k = (0.44, 0, 0)", "valence_spin_splitting_meV": 14, "conduction_spin_splitting_meV": 0}, "ground_state": {"method": "r²SCAN", "program": "dft", "energy_above_hull_meV_per_atom": 82, "magnetic_order": "none"}, "notes_on_the_results": {"notes": ["Without the coupling, neither edge is a threefold level that lies clear of the other bands, so no split-off energy is given.", "Spins at the valence edge: the band's two branches lie 14 meV apart. The edge is a valley away from the k-points at which time reversal makes them meet, so it has no linear coefficient.", "Spins at the conduction edge: the band's two branches lie within 1 meV of each other. The edge is a valley away from the k-points at which time reversal makes them meet, so it has no linear coefficient."]}, "run_times": {"this_property": ["r²SCAN+SOC single point with band energies (4 atoms, 6×6×6 k-mesh, with a search for the band edges over many further k-points): 11 s on 4 vCPUs (Intel Xeon)."]}}